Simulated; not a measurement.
{"formula": "Zr3Mn4Ge4", "space_group": "Immm", "property": "relaxed structure and formation energy", "method": {"name": "r²SCAN", "program": "dft", "known_error": "On magnetic metals in our tests, it missed measured formation enthalpies by 0.08 eV per atom and volumes by 2% on average. Its competing phases and elements may have used any of our builds. Put on one zero, their energies agreed within 0.13 meV per atom in nine of ten, but about one magnetic run in fifty ended in another state."}, "notes": ["A learned potential took the relaxation's first steps, and DFT finished it. No distortion of lower symmetry was looked for, except any that an order of spins or orbitals brings, so the crystal may be unstable against one.", "The hull is built from a list of measured and predicted phases of these elements, in the same method. Most of those were relaxed by a learned potential and then loosely by DFT, which in a few left the potential's cell as it was.", "In our tests the cohesive energies of 22 transition metals missed by 0.4 eV per atom on average, and a compound carries its elements' errors in proportion.", "The states at the Fermi level are averaged over about 0.1 eV.", "A label such as Zr1 counts that element's sites, in the structure's order.", "The formation energy is relative to ω-Zr (lower in r²SCAN than its usual form), antiferromagnetic δ-Mn (lower in r²SCAN than its usual form) and diamond Ge.", "Our list of phases has no other structure of this formula, so none was compared.", "r²SCAN can give a metal moments that are too large, or that the real one lacks, and can choose the wrong order.", "r²SCAN's large moments on Mn made several metals' volumes over 5% too large in our tests."], "structure": {"cell": {"a": 3.92, "b": 6.999, "c": 13.369}, "sites": [["Zr", "2a", 0, 0, 0], ["Zr", "4j", 0.5, 0, 0.3779], ["Mn", "8l", 0, 0.3043, 0.3252], ["Ge", "4h", 0, 0.1953, 0.5], ["Ge", "4i", 0, 0, 0.2196]], "relaxed_in": "r²SCAN", "before_relaxation": {"source": "a calculated one from the Alexandria database", "space_group": "Immm", "cell": {"a": 3.799, "b": 7.014, "c": 13.278}, "sites": [["Zr", "2a", 0, 0, 0], ["Zr", "4j", 0.5, 0, 0.3762], ["Mn", "8l", 0, 0.3004, 0.3223], ["Ge", "4h", 0, 0.2008, 0.5], ["Ge", "4i", 0, 0, 0.2195]]}}, "values": {"formation_energy_eV_per_atom": -0.569, "energy_above_hull_meV_per_atom": 42, "cohesive_energy_eV_per_atom": 4.71, "band_gap_eV": 0.0, "states_at_fermi_level_per_eV_per_atom": 0.46, "unenhanced_sommerfeld_coefficient_mJ_per_K2_per_mol_of_atoms": 1.08, "density_g_per_cm3": 7.1, "volume_Å3_per_atom": 16.67, "magnetic_order": "antiferromagnetic", "kind_of_order_is_decided_in_this_method": true, "net_moment_μB_per_formula_unit": 0.0, "dimensions_of_bonding": 3, "is_polar": false, "nearest_neighbours_Å": {"Mn–Ge": 2.46, "Zr–Ge": 2.88}, "neighbours": {"Zr1": "6 Ge (4 at 2.90 and 2 at 2.94 Å) and 8 Mn at 3.34 Å", "Zr2": "6 Ge (2 at 2.88 and 4 at 2.89 Å), 6 Mn (4 at 2.98 and 2 at 3.04 Å) and 1 Zr at 3.27 Å", "Mn": "4 Ge (3 at 2.46 and 1 at 2.56 Å), 3 Mn (1 at 2.74 and 2 at 2.91 Å) and 5 Zr (2 at 2.98, 1 at 3.04 and 2 at 3.34 Å)", "Ge1": "2 Mn at 2.46 Å (144° apart), 1 Ge at 2.73 Å and 6 Zr (4 at 2.89 and 2 at 2.90 Å)", "Ge2": "6 Mn (4 at 2.46 and 2 at 2.56 Å) and 3 Zr (2 at 2.88 and 1 at 2.94 Å)"}, "lowest_mixture_of_other_formulas": [{"formula": "ZrMnGe", "space_group": "P-62m", "share_of_atoms": 0.75, "formation_energy_eV_per_atom": -0.711, "structure_is_by_analogy": true}, {"formula": "Mn5Ge3", "space_group": "P6_3/mcm", "share_of_atoms": 0.182, "formation_energy_eV_per_atom": -0.193, "structure_is_from": "the Materials Project"}, {"formula": "ZrGe2", "space_group": "Cmcm", "share_of_atoms": 0.068, "formation_energy_eV_per_atom": -0.625, "structure_is_from": "the Materials Project"}], "energy_above_that_mixture_meV_per_atom": 42}, "notes_on_the_results": {"notes": ["The relaxed crystal is itself among the listed phases, one from Alexandria."]}, "run_times": {"relaxation_and_ground_state": ["The learned potential PET-OMat, first guess at the structure, which DFT may not use (11 atoms): 8 s on 4 vCPUs (AMD EPYC).", "r²SCAN single point, 12 runs (spin-polarised): from 7 s (11 atoms, 48 k-points) to 2.2 min (22 atoms, 144 k-points, light settings) on 4 vCPUs, summing to 9.4 min.", "r²SCAN single point, 7 runs (spin-polarised): from 14 s (11 atoms, 288 k-points, light settings) to 34 s (22 atoms, 144 k-points, light settings) on 16 vCPUs, summing to 2.5 min.", "r²SCAN single point, 2 runs (22 atoms, 144 k-points, spin-polarised, light settings): 3 to 4 s each on one H100 GPU.", "r²SCAN relaxation, 2 runs (spin-polarised): 36 s (22 atoms, 108 k-points, 6 steps) and 37 s (11 atoms, 240 k-points, 10 steps) on 16 vCPUs (AMD EPYC).", "r²SCAN relaxation (22 atoms, 112 k-points, spin-polarised, 6 steps): 1.7 min on 4 vCPUs (AMD EPYC 9R45).", "r²SCAN single point (11 atoms, 240 k-points, spin-polarised, light settings): 2.4 min on 4 vCPUs (Intel Xeon Platinum 8175M).", "r²SCAN single point with band energies (22 atoms, 240 k-points, bands at 131 k-points, spin-polarised): 44 s on 16 vCPUs (AMD EPYC).", "Together these used 2.1 vCPU-hours and 7 s of an H100."]}}